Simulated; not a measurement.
{"material": "Lu2Pd2Pb", "space_group": "P4/mbm (127)", "method": "Plane-wave PAW DFT in our DFT code, on a perfect, fully ordered crystal, which may really be disordered, or stable only at another pressure or temperature. The main method, r²SCAN, relaxed it at 0 K within its space group, and searched its primitive cell for a lower electronic or magnetic state. Its Fermi surface is in r²SCAN, PBEsol, LAK (the meta-GGA of Lebeda, Aschebrock and Kümmel), HSE06 and r²SCAN with spin–orbit coupling, all from that structure and any moments, with no further search. Spin–orbit coupling is left out unless it's named. The interpolated bands were cut into sheets at a row of energies, for a thermal mean at 295 K, and Chambers's formula was summed over the electrons' semiclassical orbits on them, without magnetic breakdown. Except in any section on phonons, the scattering isn't calculated. Every state is assumed to have either the same mean free path λ or the same relaxation time, whose size then cancels from the weak-field Hall coefficient. In r²SCAN, PBEsol, LAK, HSE06 and r²SCAN with spin–orbit coupling the sheets are the program's coarser ones, since the run with the usual ones failed. The Hall tensors for assumed scattering in r²SCAN, PBEsol, LAK, HSE06 and r²SCAN with spin–orbit coupling, at 295 K, and any bands' parts of them, come instead from further runs, in which our own code summed the weak-field limit of Chambers's formula over the sheets' triangles, with no orbits. Those sheets were cut at the usual accuracy.", "definitions": "The Hall tensor R is that of E = (R B) × J, and is negative for electrons. Its mean is a third of its trace. The Hall density is 1/|eR|, from that mean, and counts the carriers only for a single round pocket. ρλ is the resistivity times an equal path, and its mean is that of the mean conductivity. The Hall mobility is the size of the mean R over the mean resistivity, so in an anisotropic metal it mixes directions. It's left out where the anisotropy is extreme, or puts it above the mobility for every choice of axes. The ballistic conductance is per area of the named plane. x lies along a, y in the plane of a and b, and z at right angles to both.", "tests": "Our tests, as shares of a Hall tensor's largest component (or of 0.5e-10 m³/C, if that is more), for assumed scattering: in the main method, finer meshes and sheets moved about 4,000 metals' tensors at 0 K by a median 0.3%, about one in 100 by over 10%, and the worst by 56%. Our own sum over the triangles stands in for the orbits where the usual sheets failed, where ρλ differs over tenfold between directions, or where the tensors at 0 and 295 K lie very far apart. In PBEsol, VASP with BoltzTraP2 repeated 131 cells of up to 8 atoms within a median 2.5% for equal paths and 5% for equal times, though a tenth were over about 20% off, and the worst 73%. The finer settings moved the mean transverse magnetoresistance at 100 T nm by a median 0.3% of itself and up to 20%, where it's over 0.001%. HSE06's k-mesh is twice as coarse as the others', and neither it nor the phonons' meshes were tested.", "lab_check": "Our Hall coefficients missed their lab check, which was fixed beforehand for equal paths. In 15 nonmagnetic compounds at room temperature, two of them silicides and none an aluminide, the main method's differed from the measured ones by a median 59%, with one sign wrong, and 5 of 14 elements' signs were wrong too. For equal times the compounds' differed by 57%, with no sign wrong. With the phonons' own scattering they differed by 39%, with no sign wrong, in the 14 that gave a value. Most of the measurements are of films or were read off figures, and three doubtful ones were left out. Other studies of three of our worst misses, which we looked for only afterwards, differ from those used by up to tenfold and lie nearer to ours, so these figures may overstate our errors up to twofold.", "series": ["Crystals in P4/mbm with 2 Pb, 4 Pd and 4 X in the primitive cell: Hall coefficients"], "doubts": ["Some of these results are doubtful; see the notes after them."], "with_the_phonons'_scattering": "Its phonons weren't calculated, so its stability is unchecked too.", "Hall_coefficient_at_295_K_for_assumed_scattering_1e-10_m3_C": {"r²SCAN": {"equal_mean_free_paths": {"field along a": 0.479, "field along c": -0.174, "mean": 0.261}, "equal_relaxation_times": {"field along a": 1.56, "field along c": -0.193, "mean": 0.973}}, "PBEsol": {"equal_mean_free_paths": {"field along a": 0.346, "field along c": 0.368, "mean": 0.353}, "equal_relaxation_times": {"field along a": 1.42, "field along c": 0.038, "mean": 0.959}}, "LAK": {"equal_mean_free_paths": {"field along a": 0.366, "field along c": -0.654, "mean": 0.026}, "equal_relaxation_times": {"field along a": 1.57, "field along c": -0.967, "mean": 0.726}}, "HSE06": {"equal_mean_free_paths": {"field along a": 0.543, "field along c": -1.09, "mean": -0.002}, "equal_relaxation_times": {"field along a": 1.41, "field along c": -0.997, "mean": 0.607}}, "r²SCAN with spin–orbit coupling": {"equal_mean_free_paths": {"field along a": 1.33, "field along c": 0.887, "mean": 1.18}, "equal_relaxation_times": {"field along a": 1.58, "field along c": -2.45, "mean": 0.236}}}, "its_mean_for_equal_paths": {"sign": "It's within 0.05e-10 m³/C of zero in at least one method, so its sign is unsure.", "range_across_methods_1e-10_m3_C": 1.18, "as_percent_of_their_mean_size": 320.0}, "from_that_mean": {"r²SCAN": {"sign": "as of holes", "Hall_density_1e22_per_cm3": 23.9, "Hall_density_per_atom": 5.08, "Hall_mobility_for_each_nm_of_path_cm2_V_s": 0.179}, "PBEsol": {"sign": "as of holes", "Hall_density_1e22_per_cm3": 17.7, "Hall_density_per_atom": 3.76, "Hall_mobility_for_each_nm_of_path_cm2_V_s": 0.249}, "r²SCAN with spin–orbit coupling": {"sign": "as of holes", "Hall_density_1e22_per_cm3": 5.27, "Hall_density_per_atom": 1.12, "Hall_mobility_for_each_nm_of_path_cm2_V_s": 0.748}}, "by_band_in_r²SCAN_for_equal_paths": {"about": "The bands near the Fermi level, upwards in energy, but for those with next to no part. Two that a screw axis sticks together on a face of the zone count as one.", "bands": [{"percent_of_the_conductivity": 56.2, "part_of_the_mean_Hall_coefficient_1e-10_m3_C": 1.55}, {"percent_of_the_conductivity": 38.6, "part_of_the_mean_Hall_coefficient_1e-10_m3_C": -0.577}, {"percent_of_the_conductivity": 5.2, "part_of_the_mean_Hall_coefficient_1e-10_m3_C": -0.716}]}, "magnetoresistance": {"about": "The rise of the resistivity in a field, in % and to no finer than 0.001, for equal paths. It depends only on the field times the path. A mean is over fields and currents along x, y and z. These values have no lab check.", "transverse_mean": {"r²SCAN": {"100 T nm": 1.5, "1000 T nm": 36.0}, "PBEsol": {"100 T nm": 1.6, "1000 T nm": 38.0}, "LAK": {"100 T nm": 1.5, "1000 T nm": 37.0}, "HSE06": {"100 T nm": 1.5, "1000 T nm": 36.0}, "r²SCAN with spin–orbit coupling": {"100 T nm": 1.7, "1000 T nm": 42.0}}, "longitudinal_mean": {"r²SCAN": {"100 T nm": 0.64, "1000 T nm": 9.2}, "PBEsol": {"100 T nm": 0.63, "1000 T nm": 9.8}, "LAK": {"100 T nm": 0.64, "1000 T nm": 9.3}, "HSE06": {"100 T nm": 0.66, "1000 T nm": 9.0}, "r²SCAN with spin–orbit coupling": {"100 T nm": 0.52, "1000 T nm": 9.1}}, "in_r²SCAN_at_100_T_nm": {"field along x": {"current along x": 0.85, "current along y": 1.6, "current along z": 1.6}, "field along y": {"current along x": 1.6, "current along y": 0.85, "current along z": 1.6}, "field along z": {"current along x": 1.2, "current along y": 1.2, "current along z": 0.2}}}, "Fermi_surface": {"r²SCAN": {"rho_lambda_1e-16_ohm_m2": {"along a": 17.9, "along c": 10.7, "mean": 14.6}, "mean_speed_1e5_m_s": 6.76, "ballistic_conductance_1e15_S_m2": {"(001)": 0.549, "(100)": 0.414, "(110)": 0.41, "(101)": 0.582, "(111)": 0.584}}, "PBEsol": {"rho_lambda_1e-16_ohm_m2": {"along a": 17.0, "along c": 10.7, "mean": 14.2}, "mean_speed_1e5_m_s": 6.29, "ballistic_conductance_1e15_S_m2": {"(001)": 0.556, "(100)": 0.433, "(110)": 0.431, "(101)": 0.592, "(111)": 0.596}}, "LAK": {"rho_lambda_1e-16_ohm_m2": {"along a": 18.6, "along c": 10.5, "mean": 14.8}, "mean_speed_1e5_m_s": 6.72, "ballistic_conductance_1e15_S_m2": {"(001)": 0.556, "(100)": 0.404, "(110)": 0.395, "(101)": 0.583, "(111)": 0.58}}, "HSE06": {"rho_lambda_1e-16_ohm_m2": {"along a": 18.7, "along c": 10.9, "mean": 15.1}, "mean_speed_1e5_m_s": 7.58, "ballistic_conductance_1e15_S_m2": {"(001)": 0.54, "(100)": 0.4, "(110)": 0.389, "(101)": 0.568, "(111)": 0.566}}, "r²SCAN with spin–orbit coupling": {"rho_lambda_1e-16_ohm_m2": {"along a": 19.8, "along c": 11.3, "mean": 15.8}, "mean_speed_1e5_m_s": 5.89, "ballistic_conductance_1e15_S_m2": {"(001)": 0.521, "(100)": 0.377, "(110)": 0.373, "(101)": 0.546, "(111)": 0.544}}}, "at_0_K": {"Hall_coefficient_1e-10_m3_C": {"r²SCAN": {"equal_mean_free_paths": {"field along a": 0.745, "field along c": 0.353, "mean": 0.614}, "equal_relaxation_times": {"field along a": 1.62, "field along c": -0.018, "mean": 1.07}}}, "largest_change_of_a_component_with_finer_meshes_and_sheets_in_r²SCAN": {"equal_mean_free_paths": {"1e-10_m3_C": 0.014, "percent_of_the_largest_component": 1.9}, "equal_relaxation_times": {"1e-10_m3_C": 0.008, "percent_of_the_largest_component": 0.5}}}, "copper_calculated_likewise": {"Hall_coefficient_at_295_K_1e-10_m3_C": {"with_the_phonons'_scattering": {"r²SCAN": -0.399, "PBEsol": -0.389, "RPBE": -0.477}, "equal_mean_free_paths": {"r²SCAN": -0.357, "PBEsol": -0.358, "LAK": -0.35, "HSE06": -0.375}, "equal_relaxation_times": {"r²SCAN": -0.452, "PBEsol": -0.453, "LAK": -0.444, "HSE06": -0.472}}, "transverse_magnetoresistance_at_100_T_nm_percent": {"r²SCAN": 0.027, "PBEsol": 0.027, "LAK": 0.027, "HSE06": 0.028}}, "structure_in_r²SCAN": {"conventional_cell": {"lengths_A": [7.7544, 7.7544, 3.5386], "angles_deg": [90.0, 90.0, 90.0]}, "primitive_vectors_A": [[7.7544, 0.0, 0.0], [0.0, 7.7544, 0.0], [0.0, 0.0, 3.5386]], "fractional_sites": [["Lu", 0.1691, 0.6691, 0.0], ["Lu", 0.8309, 0.3309, 0.0], ["Lu", 0.3309, 0.1691, 0.0], ["Lu", 0.6691, 0.8309, 0.0], ["Pd", 0.3736, 0.8736, 0.5], ["Pd", 0.6264, 0.1264, 0.5], ["Pd", 0.1264, 0.3736, 0.5], ["Pd", 0.8736, 0.6264, 0.5], ["Pb", 0.0, 0.0, 0.5], ["Pb", 0.5, 0.5, 0.5]]}, "notes_on_the_results": {"doubts": ["In r²SCAN its bands' parts of the mean Hall coefficient for equal paths nearly cancel, so unequal scattering could change even its sign.", "In r²SCAN the Hall tensor's terms change sharply with energy, which our row of energies may not resolve, so at 295 K it may be 10% off or more."]}, "run_times": ["r²SCAN relaxation of the crystal, with a search for lower electronic states, in our DFT code (10 atoms): 188 s on 32 vCPUs (Intel Xeon).", "r²SCAN Fermi sheets at 295 K, with their orbits in a magnetic field, in our DFT code, in which at least one calculation stopped for want of memory: 79 s on 16 vCPUs (AMD EPYC).", "r²SCAN Fermi sheets at 295 K, with their orbits in a magnetic field, in our DFT code (10 atoms): 64 s on 16 vCPUs (AMD EPYC).", "r²SCAN Fermi sheets at 0 K, with their orbits in a magnetic field, in our DFT code, 2 runs (10 atoms): 77 to 106 s each on 16 vCPUs (Intel Xeon).", "PBEsol Fermi sheets at 295 K, with their orbits in a magnetic field, in our DFT code, in which at least one calculation stopped for want of memory: 57 s on 16 vCPUs (AMD EPYC).", "PBEsol Fermi sheets at 295 K, with their orbits in a magnetic field, in our DFT code (10 atoms): 124 s on 16 vCPUs (Intel Xeon).", "LAK Fermi sheets at 295 K, with their orbits in a magnetic field, in our DFT code, in which at least one calculation stopped for want of memory: 148 s on 16 vCPUs (AMD EPYC 9755).", "LAK Fermi sheets at 295 K, with their orbits in a magnetic field, in our DFT code (10 atoms): 136 s on 16 vCPUs (Intel Xeon).", "HSE06 Fermi sheets at 295 K, with their orbits in a magnetic field, in our DFT code, in which at least one calculation stopped for want of memory: 211 s on 16 vCPUs (Intel Xeon).", "HSE06 Fermi sheets at 295 K, with their orbits in a magnetic field, in our DFT code (10 atoms): 77 s on 16 vCPUs (AMD EPYC).", "r²SCAN with spin–orbit coupling Fermi sheets at 295 K, with their orbits in a magnetic field, in our DFT code, in which at least one calculation stopped for want of memory: 450 s on 16 vCPUs (AMD EPYC 9755).", "r²SCAN with spin–orbit coupling Fermi sheets at 295 K, with their orbits in a magnetic field, in our DFT code (10 atoms): 92 s on 16 vCPUs (AMD EPYC).", "r²SCAN Fermi sheets at 295 K, for the sum over their triangles, in our DFT code (10 atoms): 559 s on 16 vCPUs (Intel Xeon).", "PBEsol Fermi sheets at 295 K, for the sum over their triangles, in our DFT code (10 atoms): 194 s on 16 vCPUs (AMD EPYC).", "LAK Fermi sheets at 295 K, for the sum over their triangles, in our DFT code (10 atoms): 833 s on 16 vCPUs (Intel Xeon).", "HSE06 Fermi sheets at 295 K, for the sum over their triangles, in our DFT code (10 atoms): 863 s on 16 vCPUs (AMD EPYC 9755).", "r²SCAN with spin–orbit coupling Fermi sheets at 295 K, for the sum over their triangles, in our DFT code (10 atoms): 590 s on 16 vCPUs (AMD EPYC)."]}